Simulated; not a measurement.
{"formula": "Li4InOsO6", "space_group": "C2", "property": "electric field gradients and quadrupole couplings", "method": {"name": "r²SCAN", "program": "dft", "known_error": "These runs use the DFT code's usual PAW data, as the ground state did."}, "notes": ["The gradients are for atoms at rest. Vzz is the tensor's principal value of largest size. A coupling is the size of eQVzz/h, for the isotope's tabulated quadrupole moment Q (Stone, IAEA, INDC(NDS)-0833, 2021). A site's number counts its element's sites in the structure's order.", "Spin–orbit coupling is left out, which can move the gradients at and beside In and Os. In our tests it moved some heavy elements' by next to nothing, and Bi's in Bi₂Se₃ by over half.", "We haven't compared a gradient at Os with measurement, so the known error doesn't cover it.", "The gradients are those of the magnetic state, whose order, uneven filling of the orbitals or slight distortion can give a site a gradient or an asymmetry that the structure's symmetry forbids. Where it makes a site's atoms differ, the largest is given. An NQR line leaves out the hyperfine field of that order, which would split it.", "The gradient at Os depends on how its open d shell is filled, which spin–orbit coupling, left out here, can change. In our tests on four salts of Fe with nearly degenerate d orbitals, the splittings were mostly 1.6 to 3 times too large.", "The remaining notes are on the crystal's structure and ground state.", "With spin–orbit coupling a gap in r²SCAN is usually too narrow, so it needn't be nearer the real one than the gap without.", "The magnetic orders were compared without spin–orbit coupling, which is strong on Os, and can change which is lowest.", "r²SCAN can choose the wrong magnetic order, or give one to a crystal that really has none."], "caution": "Some of these results are doubtful; see the notes after them.", "structure": {"cell": {"a": 5.28, "b": 9.192, "c": 5.148, "beta": 109.55}, "sites": [["Li", "2a", 0, 0, 0], ["Li", "2a", 0, 0.3192, 0], ["Li", "2a", 0, 0.6333, 0], ["Li", "2b", 0, 0.1532, 0.5], ["In", "2b", 0, 0.8188, 0.5], ["Os", "2b", 0, 0.4862, 0.5], ["O", "4c", 0.232, 0.486, 0.2686], ["O", "4c", 0.2303, 0.3358, 0.7363], ["O", "4c", 0.2284, 0.6407, 0.7387]], "relaxed_in": "r²SCAN", "starting_structure": "a calculated one from the Open Quantum Materials Database"}, "values": {"sites": {"Li1": {"Vzz_1e21_V_per_m2": 0.121, "asymmetry": 0.15, "isotope": "7Li", "quadrupole_coupling_size_MHz": 0.117, "highest_NQR_line_MHz": 0.059}, "Li2": {"Vzz_1e21_V_per_m2": 0.088, "asymmetry": 0.97, "isotope": "7Li", "quadrupole_coupling_size_MHz": 0.085, "highest_NQR_line_MHz": 0.049}, "Li3": {"Vzz_1e21_V_per_m2": -0.091, "asymmetry": 0.19, "isotope": "7Li", "quadrupole_coupling_size_MHz": 0.088, "highest_NQR_line_MHz": 0.044}, "Li4": {"Vzz_1e21_V_per_m2": 0.012, "asymmetry": 0.44, "isotope": "7Li", "quadrupole_coupling_size_MHz": 0.012, "highest_NQR_line_MHz": 0.006}, "In": {"Vzz_1e21_V_per_m2": 3.91, "asymmetry": 0.32, "isotope": "115In", "quadrupole_coupling_size_MHz": 73.0, "highest_NQR_line_MHz": 12.1}, "Os": {"Vzz_1e21_V_per_m2": -2.14, "asymmetry": 0.35, "Vzz_axis": "towards a neighbouring O", "isotope": "189Os", "quadrupole_coupling_size_MHz": 44.4, "highest_NQR_line_MHz": 22.7}, "O1": {"Vzz_1e21_V_per_m2": 4.98, "asymmetry": 0.92, "isotope": "17O", "quadrupole_coupling_size_MHz": 3.08, "highest_NQR_line_MHz": 0.826}, "O2": {"Vzz_1e21_V_per_m2": 5.23, "asymmetry": 0.84, "isotope": "17O", "quadrupole_coupling_size_MHz": 3.24, "highest_NQR_line_MHz": 0.88}, "O3": {"Vzz_1e21_V_per_m2": 5.08, "asymmetry": 0.94, "isotope": "17O", "quadrupole_coupling_size_MHz": 3.15, "highest_NQR_line_MHz": 0.84}}}, "ground_state": {"method": "r²SCAN", "program": "dft", "energy_above_hull_meV_per_atom": 21, "magnetic_order": "antiferromagnetic"}, "notes_on_the_results": {"notes": ["By Löwdin's projections in the DFT code, Os's d orbitals hold 5.74 electrons, and dxy + dx²−y² − (dxz + dyz)/2 − dz² is 0.00, with z along the axis of Vzz. These counts move charge from anions to cations, so they compare only between sites with like neighbours, and to about 0.03 electron. A positive imbalance makes Vzz more positive, but uneven p orbitals, which aren't counted, often outweigh it.", "Where the asymmetry is near 1, Vzz's sign and axis say little.", "The remaining notes are on the crystal's structure and ground state.", "A non-collinear magnetic order, of which none was calculated, is likely to be lower.", "Without a U, the gap in r²SCAN of a compound with moments on an open d shell can be several times too narrow."]}, "run_times": {"this_property": ["r²SCAN single point with electric field gradients (24 atoms, 168 k-points, spin-polarised): 24 s on 16 vCPUs (Intel Xeon).", "r²SCAN single point (24 atoms, 168 k-points, spin-polarised): 59 s on 16 vCPUs (Intel Xeon).", "Together these used 22 vCPU-minutes."]}}